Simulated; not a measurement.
{"series": "Capture at the (-1/-2) level of v_Zn in crystalline InGaZnO₄, with Ga and Zn ordered in rows, alone and with a neighbouring defect", "what_changes": "the neighbour", "about": "These values are gathered from the members' own records, and the series may have further members that aren't given here. A pair of members is compared in the methods that have both. The methods disagree on it if two put it in opposite orders, each by more than any stated margin, and it's otherwise too close to tell if one is within that margin. Signs are counted likewise. A percentage is null where the mean size is within the margin. Agreement between methods doesn't show that they're right.", "quantities": [{"quantity": "the level above the valence band, in eV", "methods_and_checks": ["DFT, in supercells of 120 to 224 sites, with the screened hybrid HSE06, r²SCAN with 1/ε∞ of exact exchange (DD-r²SCAN), the middle-range hybrid HISS and plain r²SCAN. Each has its own band edges and its own curves, along the line between the two charges' minima. A small v is a vacancy. HSE06's levels passed their lab check, missing 55 measured ones, mostly in Si, Ge and GaN, by 0.13 eV on average (10% of the gap), while HISS's and r²SCAN's failed it. HSE06's differences within a host missed by 0.14 eV, nearly their own mean size, its only three in oxides were about 0.4 eV too shallow, and no gate oxide or silicon nitride was checked."], "members": [{"member": "v_Zn", "note": "-1 is never the stable charge. Its own record has further notes.", "HSE06": 1.13, "DD-r²SCAN": 1.77, "HISS": 1.67, "r²SCAN": 0.51}, {"member": "Mg_Zn–v_Zn", "note": "-1 is never the stable charge. Its own record has further notes.", "HSE06": 1.13, "DD-r²SCAN": 1.81, "HISS": 1.7}, {"member": "Al_Ga–v_Zn", "note": "-1 is never the stable charge. Its own record has further notes.", "HSE06": 1.13, "DD-r²SCAN": 1.81, "HISS": 1.7, "r²SCAN": 0.52}], "agreement": {"margin": 0.03, "all methods": {"on_each_member's_sign": {"agree": 3, "disagree": 0}, "on_each_pair's_order": {"agree": 0, "disagree": 0, "too_close_to_tell": 3}}, "DD-r²SCAN against HSE06": {"on_each_member's_sign": {"agree": 3, "disagree": 0}, "on_each_pair's_order": {"agree": 0, "disagree": 0, "too_close_to_tell": 3}, "mean_difference": 0.667, "mean_absolute_difference_as_percent_of_the_mean_size": 59.0, "mean_absolute_difference_in_changes_between_members_as_percent_of_their_mean_size": null}, "HISS against HSE06": {"on_each_member's_sign": {"agree": 3, "disagree": 0}, "on_each_pair's_order": {"agree": 0, "disagree": 0, "too_close_to_tell": 3}, "mean_difference": 0.56, "mean_absolute_difference_as_percent_of_the_mean_size": 49.6, "mean_absolute_difference_in_changes_between_members_as_percent_of_their_mean_size": null}, "r²SCAN against HSE06": {"on_each_member's_sign": {"agree": 2, "disagree": 0}, "on_each_pair's_order": {"agree": 0, "disagree": 0, "too_close_to_tell": 1}, "mean_difference": -0.615, "mean_absolute_difference_as_percent_of_the_mean_size": 54.4, "mean_absolute_difference_in_changes_between_members_as_percent_of_their_mean_size": null}}}, {"quantity": "the mean of the two charges' relaxation energies, in eV", "methods_and_checks": ["DFT, in supercells of 120 to 224 sites, with the screened hybrid HSE06, r²SCAN with 1/ε∞ of exact exchange (DD-r²SCAN), the middle-range hybrid HISS and plain r²SCAN. Each has its own band edges and its own curves, along the line between the two charges' minima. A small v is a vacancy. These missed their lab check: 20 in HSE06, mostly in GaN, were too large by 0.17 eV on average (53% of their mean), as an offset and not a factor, though changes within a host were good to 28%."], "members": [{"member": "v_Zn", "note": "-1 is never the stable charge. Its own record has further notes. r²SCAN's rests on an extended curve.", "HSE06": 0.93, "DD-r²SCAN": 1.14, "HISS": 1.25, "r²SCAN": 0.38}, {"member": "Mg_Zn–v_Zn", "note": "-1 is never the stable charge. Its own record has further notes.", "HSE06": 1.12, "DD-r²SCAN": 1.32, "HISS": 1.5}, {"member": "Al_Ga–v_Zn", "note": "-1 is never the stable charge. Its own record has further notes. r²SCAN's rests on an extended curve.", "HSE06": 1.08, "DD-r²SCAN": 1.31, "HISS": 1.41, "r²SCAN": 0.38}], "agreement": {"margin": 0.03, "all methods": {"on_each_member's_sign": {"agree": 3, "disagree": 0}, "on_each_pair's_order": {"agree": 1, "disagree": 0, "too_close_to_tell": 2}}, "DD-r²SCAN against HSE06": {"on_each_member's_sign": {"agree": 3, "disagree": 0}, "on_each_pair's_order": {"agree": 2, "disagree": 0, "too_close_to_tell": 1}, "mean_difference": 0.213, "mean_absolute_difference_as_percent_of_the_mean_size": 20.4, "mean_absolute_difference_in_changes_between_members_as_percent_of_their_mean_size": 15.8}, "HISS against HSE06": {"on_each_member's_sign": {"agree": 3, "disagree": 0}, "on_each_pair's_order": {"agree": 3, "disagree": 0}, "mean_difference": 0.343, "mean_absolute_difference_as_percent_of_the_mean_size": 32.9, "mean_absolute_difference_in_changes_between_members_as_percent_of_their_mean_size": 31.6}, "r²SCAN against HSE06": {"on_each_member's_sign": {"agree": 2, "disagree": 0}, "on_each_pair's_order": {"agree": 0, "disagree": 0, "too_close_to_tell": 1}, "mean_difference": -0.625, "mean_absolute_difference_as_percent_of_the_mean_size": 62.2, "mean_absolute_difference_in_changes_between_members_as_percent_of_their_mean_size": 100.0}}}, {"quantity": "the classical barrier to capturing an electron, in eV, where the level is in the gap and the curves give one under 2.5", "methods_and_checks": ["DFT, in supercells of 120 to 224 sites, with the screened hybrid HSE06, r²SCAN with 1/ε∞ of exact exchange (DD-r²SCAN), the middle-range hybrid HISS and plain r²SCAN. Each has its own band edges and its own curves, along the line between the two charges' minima. A small v is a vacancy. These missed their lab check: half of 16 in HSE06 were 0.12 to 2.3 eV where the measured activation energy is under 0.09, so a high one doesn't show that the real capture is slow."], "members": [{"member": "v_Zn", "note": "-1 is never the stable charge. Its own record has further notes."}, {"member": "Mg_Zn–v_Zn", "note": "-1 is never the stable charge. Its own record has further notes.", "HSE06": 0.04, "HISS": 0.09}, {"member": "Al_Ga–v_Zn", "note": "-1 is never the stable charge. Its own record has further notes.", "HSE06": 0.04}]}, {"quantity": "the classical barrier to capturing a hole, in eV, where the level is in the gap and the curves give one under 2.5", "methods_and_checks": ["DFT, in supercells of 120 to 224 sites, with the screened hybrid HSE06, r²SCAN with 1/ε∞ of exact exchange (DD-r²SCAN), the middle-range hybrid HISS and plain r²SCAN. Each has its own band edges and its own curves, along the line between the two charges' minima. A small v is a vacancy. These missed their lab check: half of 16 in HSE06 were 0.12 to 2.3 eV where the measured activation energy is under 0.09, so a high one doesn't show that the real capture is slow."], "members": [{"member": "v_Zn", "note": "-1 is never the stable charge. Its own record has further notes. HSE06's, HISS's and r²SCAN's rest on an extended curve.", "HSE06": 0.04, "HISS": 0.06, "r²SCAN": 0.02}, {"member": "Mg_Zn–v_Zn", "note": "-1 is never the stable charge. Its own record has further notes. HSE06's, DD-r²SCAN's and HISS's rest on an extended curve.", "HSE06": 0.01, "DD-r²SCAN": 0.08, "HISS": 0.02}, {"member": "Al_Ga–v_Zn", "note": "-1 is never the stable charge. Its own record has further notes. HSE06's, DD-r²SCAN's, HISS's and r²SCAN's rest on an extended curve.", "HSE06": 0.0, "DD-r²SCAN": 0.09, "HISS": 0.02, "r²SCAN": 0.02}], "agreement": {"margin": 0.03, "all methods": {"on_each_member's_sign": {"agree": 0, "disagree": 0, "too_close_to_tell": 3}, "on_each_pair's_order": {"agree": 0, "disagree": 0, "too_close_to_tell": 3}}, "HISS against HSE06": {"on_each_member's_sign": {"agree": 1, "disagree": 0, "too_close_to_tell": 2}, "on_each_pair's_order": {"agree": 1, "disagree": 0, "too_close_to_tell": 2}, "mean_difference": 0.0167, "mean_absolute_difference_as_percent_of_the_mean_size": null, "mean_absolute_difference_in_changes_between_members_as_percent_of_their_mean_size": null}, "r²SCAN against HSE06": {"on_each_member's_sign": {"agree": 0, "disagree": 0, "too_close_to_tell": 2}, "on_each_pair's_order": {"agree": 0, "disagree": 0, "too_close_to_tell": 1}, "mean_difference": 0.0, "mean_absolute_difference_as_percent_of_the_mean_size": null, "mean_absolute_difference_in_changes_between_members_as_percent_of_their_mean_size": 100.0}, "DD-r²SCAN against HSE06": {"on_each_member's_sign": {"agree": 0, "disagree": 0, "too_close_to_tell": 2}, "on_each_pair's_order": {"agree": 0, "disagree": 0, "too_close_to_tell": 1}, "mean_difference": 0.08, "mean_absolute_difference_as_percent_of_the_mean_size": null, "mean_absolute_difference_in_changes_between_members_as_percent_of_their_mean_size": null}}}]}